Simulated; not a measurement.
{"formula": "Mn2V3O8", "space_group": "C2/m", "property": "refractive index and optical absorption", "method": {"name": "r²SCAN+U by independent particles, moved to HSE06's gap, without excitons, local fields, phonons or spin–orbit coupling", "program": "dft", "known_error": "We have no test on magnets, and in our tests on 54 other crystals with direct gaps over 1.2 eV, it missed the refractive index measured below the gap by 3% on average."}, "notes": ["HSE06 can hold up moments and open a false gap in a compound that is really a metal, as many with one d electron or a mixed valence are.", "The onsets share the error of HSE06's gap. In our tests on 44 magnetic insulators of 3d metals, HSE06 missed the measured gap, mostly an edge of absorption, by 0.7 eV on average, and was usually too wide.", "The remaining notes are on the crystal's structure and ground state.", "In our tests on oxides, the gap in r²SCAN with a U missed measured ones by 0.5 eV on average, and was about as often too wide as too narrow.", "r²SCAN+U can choose the wrong magnetic order, or give one to a crystal that really has none."], "caution": "Some of these results are doubtful; see the notes after them.", "structure": {"cell": {"a": 10.594, "b": 5.975, "c": 4.832, "beta": 111.08}, "sites": [["Mn", "4i", 0.2763, 0, 0.8408], ["V", "2a", 0, 0, 0], ["V", "4h", 0, 0.2732, 0.5], ["O", "4i", 0.1025, 0, 0.3977], ["O", "4i", 0.3945, 0, 0.5764], ["O", "8j", 0.1128, 0.2244, 0.8907]], "relaxed_in": "r²SCAN+U (U = 1.7 eV on Mn and 1 eV on V)", "starting_structure": "a calculated one from the Alexandria database"}, "values": {"refractive_index_at_long_wavelengths": 2.33, "electronic_permittivity": 5.45, "refractive_index_at_589_nm": 2.52, "refractive_index_at_589_nm_by_polarisation": {"at 14° from a": 2.28, "nearly perpendicular to the ac plane": 2.41, "nearly perpendicular to the ab plane": 2.84}, "birefringence_at_long_wavelengths": 0.405, "birefringence_at_589_nm": 0.567, "abbe_number": null, "onset_of_direct_absorption_at_1_per_μm_eV": 2.35, "onset_above_band_gap_eV": 0.15, "onset_of_direct_absorption_at_10_per_μm_eV": 2.74, "direct_absorption_at_589_nm_per_μm": 0, "efficiency_of_an_ideal_solar_cell_0.5_μm_thick_by_direct_absorption_percent": 12.9}, "ground_state": {"method": "r²SCAN+U", "program": "dft", "energy_above_hull_meV_per_atom": 27, "magnetic_order": "antiferromagnetic"}, "notes_on_the_results": {"notes": ["Every transition is moved up by 1.30 eV, which makes the least direct gap 2.30 eV, as in HSE06. The band gap in HSE06 is 2.20 eV, and without phonons nothing is absorbed between the two.", "The transition across r²SCAN+U's least direct gap is forbidden or nearly so: its Kane energy 2|p|²/m is under 0.01 eV. No transition at that point up to 3.0 eV higher has a mean Kane energy of 1 eV.", "Some polarisation reaches 1 per μm at 2.33 eV, and at 2.67 eV all of them do, a spread of 0.34 eV. The first polarisation lies at 21° from c and the last at 43° from b, 84° apart. In between, the strongest absorption falls back to 1.7 per μm, at 2.57 eV.", "Up to 9 eV, the mean ε₂, smoothed, has peaks of 2.6 at 2.9 eV, 3.1 at 3.7 eV, 4.1 at 4.8 eV and 5.0 at 5.8 eV.", "The mean index rises by 0.2511 from 656 to 486 nm, for an Abbe number of 6.1, which doesn't count, since the crystal absorbs at or near those wavelengths.", "Sunlight (AM1.5G) offers 10.6 mA/cm² above the band gap of 2.20 eV, of which a film 500 nm thick on a mirror, with no reflection at its front, absorbs 7.4 by direct transitions. With only the radiative loss of a perfect absorber with that gap, a film's efficiency would be 12.9%. That is as uncertain as the absorption near the edge.", "The shift exceeds the gap that it corrects, so the strength of the absorption near the edge is uncertain. Where that absorption is strong, the index is uncertain too, even at long wavelengths. In a magnet one shift for all transitions is crude, and those within an ion's own shell, which colour many such crystals, are missing. Its magnetic order, with its orbitals, has less symmetry than the given structure, and so adds to any difference between polarisations. Domains, or warmth, would average that part out."]}, "run_times": {"this_property": ["HSE06 single point with band energies (26 atoms, 30 k-points, bands at 8 k-points, spin-polarised): 95 s on 16 vCPUs (AMD EPYC).", "r²SCAN+U single point with independent-particle optics, 2 runs (26 atoms, 144 k-points, spin-polarised): 2.3 min (1 k-point for the optics, 83 empty bands) and 53 min (117 empty bands) on 16 vCPUs (AMD EPYC).", "Together these used 15 vCPU-hours."]}}